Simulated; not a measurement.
{"formula": "ThNI", "space_group": "P4/nmm", "property": "point defect", "of": {"defect": "Nb on Th's site"}, "method": {"name": "HSE06 supercell at one k-point, with the atoms held where r²SCAN+rVV10 left them after a search in PBEsol, and corrected for its size", "program": "VASP 6.6.1, with our DFT code for the band gap and the permittivities, and pydefect 0.10.1 for the correction", "known_error": "Twenty donors' levels were 0.13 eV from measured ones on average, but the eight deeper than 0.1 eV were 0.3 off and the worst 1.2."}, "notes": ["Charges from +1 to −3 were calculated, in a supercell of 48 atoms whose images lie 11.6 Å apart. There, at one k-point, VASP relaxed 13 defect structures with PBEsol, and then, with r²SCAN+rVV10, the best at each charge that the defect held. A relaxation stops, often at its first step in the second functional, once it is predicted to gain under 4 meV more in the first or 8 meV in the second, and that gain is counted. One that runs out of steps may have up to 50 meV left. The size correction (after Kumagai and Oba) uses a static permittivity of 7 to 22 by axis.", "The remaining notes are on the crystal's structure and ground state.", "The gap in r²SCAN+rVV10 is typically 20 to 30% too narrow, by our tests.", "With spin–orbit coupling a gap in r²SCAN+rVV10 is usually too narrow, so it needn't be nearer the real one than the gap without."], "caution": "Some of these results are doubtful; see the notes after them.", "values": {"host_band_gap_eV": 3.71, "stable_charges": [1, 0, -1], "transition_levels": [{"charges": "+1/0", "above_valence_band_eV": 1.74, "below_conduction_band_eV": 1.98}, {"charges": "0/-1", "above_valence_band_eV": 3.28, "below_conduction_band_eV": 0.43}]}, "structure": {"origin_choice": 2, "cell": {"a": 4.108, "c": 9.267}, "sites": [["Th", "2c", 0.25, 0.25, 0.1227], ["N", "2a", 0.75, 0.25, 0], ["I", "2c", 0.25, 0.25, 0.6643]], "relaxed_in": "r²SCAN+rVV10", "starting_structure": "a calculated one from the Materials Project"}, "ground_state": {"method": "r²SCAN+rVV10", "program": "our DFT code", "energy_above_hull_meV_per_atom": 0, "magnetic_order": "none"}, "notes_on_the_results": {"notes": ["VASP then ran HSE06 on four of the defect's structures and on the perfect cell, with the atoms held. Those are the states that were stable in r²SCAN or might become so, and the hybrid hasn't tested any other charge. The valence-band top is the perfect cell's highest level, moved by r²SCAN's step from its k-point to the true top, and the gap of 3.7 eV is HSE06's by our DFT code. These values leave out spin–orbit coupling, which narrows the ground state's gap by 0.24 eV.", "As the Fermi level rises through the gap, the defect's charge goes from +1 to 0, then −1. (+1/0) lies 1.74 eV above the valence-band top and 1.98 eV below the conduction-band bottom. (0/−1) lies 3.28 eV above the valence-band top and 0.43 eV below the conduction-band bottom.", "Counting from the valence-band top, the study from r²SCAN+rVV10's energies, in the same gap, has (+1/0) at 1.82 eV; (0/−1) at 3.26 eV.", "At a charge of +1, it has 4 N at 2.06 Å, where Th had 4 N at 2.35 Å, and lies 0.5 Å off the site. At a charge of 0, with one unpaired electron and 88% of the atoms' spin on one Nb, it has 4 N at 2.08 Å, where Th had 4 N at 2.35 Å, and lies 0.5 Å off the site. At a charge of −1, it has 4 N at 2.09 Å, where Th had 4 N at 2.35 Å, and lies 0.6 Å off the site.", "Where Nb has a partly filled d or f shell, its levels are less sure, since its structures and spins are r²SCAN's, and a hybrid too can misplace such a shell. Much of the conduction-band bottom lies on Th, whose 5f levels r²SCAN+rVV10 misplaces, so the defect's levels are less sure than usual.", "Places off the site weren't searched at a charge of +1, and so small an ion may lie lower at one. Only the nearest neighbours are listed, so longer bonds may be left out.", "HSE06 often makes so wide a gap too narrow, by a few tenths of an eV or, in the widest, by over 2 eV, so levels may lie further from one edge or both than is given, and one just inside the true gap may be missed."]}, "run_times": {"this_property": ["Our DFT code, r²SCAN single point, 2 runs (6 atoms): 3 s (64 k-points) and 8 s (256 k-points) on 4 vCPUs (Intel Xeon).", "Our DFT code, r²SCAN single point with band energies, 3 runs (6 atoms): from 4 s (64 k-points, bands at 10 k-points) to 9 s (64 k-points, bands at 55 k-points) on 4 vCPUs (Intel Xeon), summing to 18 s.", "Our DFT code, HSE06 single point with band energies (6 atoms, 36 k-points, bands at 2 k-points): 18 s on 16 vCPUs (Intel Xeon).", "Our DFT code, r²SCAN DFPT Γ-point phonons, permittivity and Born charges with their ground state (6 atoms, 64 k-points, 64-point k-mesh for the field's response in a reduced basis): 2.0 min on 4 vCPUs (Intel Xeon).", "pydefect, finite-size charge corrections, 17 runs: 2 to 3 s each on 4 vCPUs (AMD EPYC), summing to 47 s.", "Its runs, timed or not, include those on the perfect crystal, and the semilocal search for the defect's structures."]}}